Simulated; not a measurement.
{"material": "amorphous Mg₀.₈Si₀.₂O₀.₇₃N₀.₃₁ on monolayer MoS₂", "family": "amorphous insulators on monolayer channels", "design": {"channel": "MoS2", "host": "Mg", "guest": "Si", "share": 0.2, "nitrogen": 0.3}, "what": "one periodic stack of amorphous Mg₀.₈Si₀.₂O₀.₇₃N₀.₃₁ and monolayer MoS₂, with two interfaces", "formula": "Mg58Mo12H8N24O56S24Si15", "method": "A stack is periodic, with one perfect trigonal prismatic sheet of 12 formula units between the two faces of a film of the insulator. The film was melted and quenched alone by the learned potential PET-MAD, with every mass set to 25 u, and four hydrogens on each face, which extra anions balance (two H₂O in an oxide). Restraints kept it within 21 Å, the anions apart, and each hydrogen on an anion near its face. That potential, with D3's dispersion, laid the sheet on the film and set the stack's height. Then r²SCAN+rVV10 relaxed its atoms for up to about eight steps at Γ, and r²SCAN at one other k-point lined up the sheet and the film's middle by the potentials at their atoms. The insulator's edges are medians over 6 cells of the glass alone, which PET-MAD quenched and r²SCAN relaxed. They are from PBE0 with 1/ε∞ of exact exchange, in one snapshot of PET-MAD's zero-point and 300 K vibrations. The sheet is cut from the 2H crystal, as r²SCAN+rVV10 relaxes that. Its edges are the free sheet's in HSE06, each moved as spin–orbit coupling moves r²SCAN's. The code is our DFT code, but for the crystal, the spin–orbit shifts and the glass's ε∞, which are VASP's.", "check_against_measurements": {"summary": "This method failed its check, against 20 barriers for holes by photoemission on MoS₂ and WS₂ of one or more layers. A change of insulator was 1.31 eV off (root mean square), where 0.5 was allowed and predicting no change gives 1.28. The values were 1.0 eV off, and the worst, one each of TiO₂ and ZnO, 2.5 eV. Three changes of channel on silica were 0.95 eV off, against 0.57. Six conduction edges by internal photoemission were from 0.4 eV too low to 1.4 eV too high. These figures are from before hydrogen was tethered to the anions in the melt. The channel's gap, which the barrier for electrons subtracts, is unchecked, as are the density, the permittivity and the bonds.", "properties": {}}, "caveats": ["The barriers rest on the dipoles of the film's faces, which the potential and the assumed amount of hydrogen set, and the standard errors leave that out. The potential feels no long-range field, and nothing keeps a film unpolarised. So a stack's barriers are for the film's middle, between faces whose own can differ by 2 eV. An insulator that is grown on a sheet may meet it quite differently, and its screening of the sheet's gap isn't included.", "A stack has a gap if r²SCAN gives it over 0.3 eV at its one k-point. The others are averaged in, and the mean is unsound if they are the majority.", "By our own rule, a cell is partly crystallised if its cations' strongest Bragg peak is over half a perfect crystal's. Glassy ones have 0.15 to 0.4 of it, and some lie between.", "The hybrid's gaps of these glasses can miss those of real films by about 2 eV either way. Silica's is 9.9 eV against a measured 8.9 (Afanas'ev and Stesmans, 2000).", "The quick quench leaves defects in some films, such as molecules of water, or silicon with under four anions."], "this_stack": {"electron_barrier_ev": null, "hole_barrier_ev": null, "r2scan_gap_at_one_k_point_ev": 0.062}, "mean_of_all_stacks": {"electron_barrier_ev": null, "hole_barrier_ev": null, "percent_with_a_gap": 31.25}, "partly_crystallised": false, "strongest_bragg_peak_of_the_cations": 0.211, "closest_pair_across_without_hydrogen": {"atoms": "S–Mg", "angstrom": 2.68}, "hydrogens_on_no_anion": 0, "oxygens_with_two_or_more_hydrogens": 0, "silicons_with_under_four_anions": 0, "quench_ps": 14.4, "structure_from_learned_potential": {"lattice_angstrom": [[11.0, 0.0, 0.0], [-5.5, 9.526, 0.0], [0.0, 0.0, 26.082]], "sites_fractional": [["Mo", 0.1587, 0.6598, 0.0552], ["S", 0.8245, 0.3265, 0.9944], ["S", 0.8261, 0.3284, 0.1138], ["Mo", 0.327, 0.9937, 0.0551], ["S", 0.9925, 0.6608, 0.9954], ["S", 0.9907, 0.659, 0.1147], ["Mo", 0.1617, 0.1622, 0.0545], ["S", 0.8263, 0.8264, 0.9952], ["S", 0.8262, 0.8276, 0.1151], ["Mo", 0.3261, 0.493, 0.0552], ["S", 0.992, 0.1585, 0.9952], ["S", 0.9929, 0.1633, 0.1119], ["Mo", 0.4932, 0.8278, 0.0558], ["S", 0.1609, 0.4955, 0.9956], ["S", 0.158, 0.4929, 0.1146], ["Mo", 0.4933, 0.3282, 0.0542], ["S", 0.1593, 0.994, 0.9964], ["S", 0.1598, 0.9947, 0.1145], ["Mo", 0.6612, 0.6603, 0.055], ["S", 0.327, 0.3286, 0.9948], ["S", 0.3273, 0.3273, 0.1144], ["Mo", 0.8247, 0.9919, 0.0547], ["S", 0.4945, 0.6617, 0.9969], ["S", 0.4937, 0.6602, 0.114], ["Mo", 0.6591, 0.1606, 0.0551], ["S", 0.3268, 0.8252, 0.9964], ["S", 0.3252, 0.8267, 0.115], ["Mo", 0.8247, 0.4934, 0.054], ["S", 0.4923, 0.159, 0.9949], ["S", 0.4934, 0.1623, 0.1145], ["Mo", 0.9917, 0.8264, 0.0553], ["S", 0.6593, 0.4951, 0.9943], ["S", 0.6599, 0.4932, 0.114], ["Mo", 0.9921, 0.3288, 0.0537], ["S", 0.6583, 0.9925, 0.996], ["S", 0.6607, 0.9955, 0.1151], ["O", 0.5891, 0.745, 0.5619], ["O", 0.7521, 0.1575, 0.3655], ["Mg", 0.2114, 0.977, 0.4043], ["O", 0.6294, 0.4609, 0.2422], ["N", 0.0326, 0.6852, 0.7314], ["Si", 0.2321, 0.3698, 0.7397], ["Mg", 0.2948, 0.481, 0.3183], ["Mg", 0.5677, 0.5358, 0.4887], ["Mg", 0.9586, 0.9694, 0.3789], ["O", 0.1142, 0.334, 0.2928], ["O", 0.8978, 0.6939, 0.6462], ["O", 0.8664, 0.9967, 0.5953], ["Si", 0.8459, 0.8236, 0.8175], ["Mg", 0.6475, 0.9431, 0.8377], ["N", 0.5177, 0.8839, 0.3366], ["O", 0.8752, 0.1295, 0.6814], ["O", 0.8443, 0.8813, 0.4901], ["O", 0.1183, 0.3134, 0.8879], ["Si", 0.6035, 0.5932, 0.2647], ["Mg", 0.1162, 0.6189, 0.4595], ["O", 0.1801, 0.8512, 0.8952], ["O", 0.409, 0.4383, 0.55], ["N", 0.6355, 0.8807, 0.6577], ["Si", 0.0533, 0.3738, 0.5111], ["Mg", 0.1515, 0.5076, 0.8444], ["N", 0.1516, 0.6838, 0.6365], ["N", 0.2227, 0.9409, 0.7736], ["Mg", 0.9667, 0.1195, 0.8776], ["Mg", 0.537, 0.4389, 0.7689], ["Mg", 0.7763, 0.148, 0.4425], ["Mg", 0.746, 0.5309, 0.6126], ["O", 0.7578, 0.5177, 0.3591], ["N", 0.3448, 0.608, 0.8799], ["Mg", 0.0766, 0.834, 0.3135], ["Mg", 0.32, 0.7912, 0.8739], ["N", 0.1807, 0.4552, 0.4657], ["N", 0.8517, 0.6725, 0.8363], ["N", 0.9605, 0.4604, 0.5269], ["O", 0.5088, 0.4512, 0.8424], ["Mg", 0.1448, 0.1702, 0.2709], ["O", 0.4685, 0.6434, 0.467], ["O", 0.1707, 0.6911, 0.8195], ["Mg", 0.1872, 0.5133, 0.6359], ["O", 0.7689, 0.9384, 0.3846], ["O", 0.7584, 0.7163, 0.2766], ["Mg", 0.7303, 0.9297, 0.5357], ["Mg", 0.4649, 0.8049, 0.2639], ["N", 0.623, 0.9708, 0.4806], ["Mg", 0.3061, 0.149, 0.7664], ["O", 0.525, 0.6684, 0.2311], ["Si", 0.8147, 0.4526, 0.4937], ["O", 0.5736, 0.3427, 0.6334], ["Si", 0.8359, 0.6393, 0.4037], ["O", 0.777, 0.0254, 0.2896], ["O", 0.3963, 0.9855, 0.6592], ["Mg", 0.0416, 0.901, 0.7339], ["O", 0.2023, 0.1897, 0.524], ["N", 0.7217, 0.5109, 0.5333], ["Mg", 0.0136, 0.0675, 0.4913], ["N", 0.2724, 0.9044, 0.343], ["O", 0.2861, 0.6613, 0.3052], ["Mg", 0.3035, 0.3718, 0.8547], ["Mg", 0.4089, 0.872, 0.4688], ["O", 0.3429, 0.0145, 0.4585], ["Si", 0.7682, 0.0403, 0.6318], ["Mg", 0.8278, 0.5483, 0.2825], ["Mg", 0.5304, 0.138, 0.6192], ["Si", 0.1902, 0.7729, 0.7642], ["O", 0.2137, 0.4162, 0.7956], ["Si", 0.5679, 0.728, 0.6236], ["O", 0.1755, 0.2013, 0.7364], ["Mg", 0.2534, 0.2959, 0.4418], ["Mg", 0.631, 0.1096, 0.9095], ["Mg", 0.4484, 0.421, 0.655], ["Mg", 0.4074, 0.055, 0.2924], ["Mg", 0.0101, 0.6704, 0.8739], ["O", 0.4672, 0.1501, 0.547], ["O", 0.3981, 0.4469, 0.7237], ["O", 0.1344, 0.3926, 0.6971], ["Mg", 0.9044, 0.744, 0.5074], ["N", 0.2951, 0.7078, 0.4101], ["Mg", 0.7411, 0.9577, 0.7293], ["Mg", 0.0768, 0.5429, 0.285], ["Mg", 0.6651, 0.6126, 0.8691], ["N", 0.7119, 0.2901, 0.4661], ["O", 0.7976, 0.1274, 0.8718], ["Mg", 0.7335, 0.325, 0.3544], ["Mg", 0.4406, 0.0027, 0.7397], ["O", 0.6186, 0.618, 0.6439], ["O", 0.0394, 0.9941, 0.3109], ["Mg", 0.6664, 0.1991, 0.7944], ["Mg", 0.6681, 0.8208, 0.4437], ["O", 0.6561, 0.2647, 0.8673], ["Si", 0.9969, 0.6216, 0.6702], ["N", 0.7158, 0.1383, 0.598], ["Mg", 0.3728, 0.7953, 0.6649], ["Si", 0.2448, 0.316, 0.5668], ["O", 0.7094, 0.5232, 0.7333], ["O", 0.2958, 0.1869, 0.8425], ["Si", 0.4939, 0.3392, 0.2805], ["O", 0.0196, 0.6762, 0.2711], ["Mg", 0.9349, 0.3306, 0.7152], ["Mg", 0.0876, 0.1568, 0.6683], ["Mg", 0.906, 0.2347, 0.2975], ["Si", 0.3399, 0.7958, 0.3522], ["O", 0.8566, 0.3584, 0.7802], ["Mg", 0.8855, 0.3398, 0.5963], ["Mg", 0.634, 0.126, 0.5259], ["O", 0.9492, 0.2102, 0.4899], ["O", 0.6933, 0.6442, 0.425], ["Mg", 0.8667, 0.5532, 0.7779], ["O", 0.3413, 0.4764, 0.3897], ["Mg", 0.7611, 0.6958, 0.7013], ["Si", 0.3222, 0.5757, 0.432], ["N", 0.3481, 0.2023, 0.2544], ["O", 0.5461, 0.259, 0.3202], ["N", 0.914, 0.5995, 0.4526], ["Mg", 0.2604, 0.0297, 0.5246], ["N", 0.9784, 0.9654, 0.8464], ["Si", 0.6905, 0.9925, 0.3442], ["O", 0.1183, 0.0911, 0.4243], ["O", 0.2645, 0.2753, 0.6251], ["N", 0.1294, 0.3783, 0.5703], ["Mg", 0.168, 0.9866, 0.8461], ["Mg", 0.5018, 0.2087, 0.4579], ["O", 0.8771, 0.3943, 0.2978], ["O", 0.4591, 0.3562, 0.4445], ["N", 0.5186, 0.2298, 0.7578], ["Mg", 0.4934, 0.2668, 0.8484], ["Mg", 0.2015, 0.9043, 0.636], ["N", 0.0837, 0.8606, 0.5545], ["N", 0.8818, 0.4415, 0.6615], ["Mg", 0.5264, 0.3443, 0.5594], ["Mg", 0.6723, 0.3518, 0.7012], ["Mg", 0.1164, 0.6902, 0.561], ["O", 0.6305, 0.0174, 0.7691], ["O", 0.3927, 0.643, 0.6279], ["N", 0.4794, 0.4786, 0.3063], ["O", 0.0018, 0.4967, 0.8868], ["O", 0.0011, 0.0657, 0.2195], ["Mg", 0.3839, 0.6321, 0.5392], ["Mg", 0.8718, 0.9228, 0.266], ["Mg", 0.8563, 0.3301, 0.8616], ["O", 0.5002, 0.9436, 0.8771], ["O", 0.2719, 0.7239, 0.5171], ["Mg", 0.5365, 0.4834, 0.3828], ["O", 0.9599, 0.7901, 0.3817], ["N", 0.8408, 0.8527, 0.7522], ["O", 0.0862, 0.9785, 0.6638], ["O", 0.3311, 0.7871, 0.737], ["O", 0.4515, 0.9602, 0.2363], ["Mg", 0.9595, 0.8827, 0.6079], ["O", 0.688, 0.7894, 0.8424], ["H", 0.9849, 0.0985, 0.1876], ["H", 0.437, 0.9758, 0.2013], ["H", 0.3461, 0.1969, 0.2153], ["H", 0.522, 0.663, 0.1933], ["H", 0.1851, 0.8863, 0.9294], ["H", 0.3704, 0.609, 0.9173], ["H", 0.1131, 0.3516, 0.9204], ["H", 0.4387, 0.6544, 0.8612]]}, "structure_after_r2scan": {"lattice_angstrom": [[11.0, 0.0, 0.0], [-5.5, 9.526, 0.0], [0.0, 0.0, 26.082]], "sites_fractional": [["Mo", 0.1597, 0.6628, 0.0539], ["S", 0.8264, 0.3296, 0.9928], ["S", 0.8281, 0.3313, 0.113], ["Mo", 0.327, 0.996, 0.0541], ["S", 0.9939, 0.6642, 0.9939], ["S", 0.9924, 0.6618, 0.1135], ["Mo", 0.162, 0.1647, 0.0536], ["S", 0.8289, 0.8304, 0.9938], ["S", 0.8279, 0.83, 0.1143], ["Mo", 0.3264, 0.4957, 0.0538], ["S", 0.9924, 0.1602, 0.9938], ["S", 0.9944, 0.1663, 0.1115], ["Mo", 0.494, 0.8308, 0.0547], ["S", 0.1613, 0.4982, 0.994], ["S", 0.1591, 0.4954, 0.1133], ["Mo", 0.4944, 0.3308, 0.053], ["S", 0.1602, 0.9976, 0.995], ["S", 0.1611, 0.9978, 0.114], ["Mo", 0.6634, 0.6639, 0.0538], ["S", 0.3276, 0.3312, 0.9934], ["S", 0.3284, 0.3303, 0.1134], ["Mo", 0.827, 0.9954, 0.0541], ["S", 0.4961, 0.6647, 0.9951], ["S", 0.4948, 0.6625, 0.1128], ["Mo", 0.6614, 0.1637, 0.054], ["S", 0.3283, 0.8287, 0.9949], ["S", 0.3257, 0.829, 0.114], ["Mo", 0.8267, 0.4966, 0.0527], ["S", 0.4931, 0.1617, 0.9937], ["S", 0.4944, 0.1645, 0.1133], ["Mo", 0.9939, 0.8301, 0.0543], ["S", 0.6606, 0.4981, 0.9926], ["S", 0.6611, 0.4959, 0.1129], ["Mo", 0.9933, 0.3309, 0.0525], ["S", 0.6602, 0.9947, 0.995], ["S", 0.6616, 0.9976, 0.1142], ["O", 0.5926, 0.7494, 0.563], ["O", 0.7565, 0.1545, 0.3655], ["Mg", 0.2071, 0.9682, 0.4046], ["O", 0.63, 0.4547, 0.2427], ["N", 0.0311, 0.6876, 0.7314], ["Si", 0.2304, 0.371, 0.7384], ["Mg", 0.2937, 0.4741, 0.319], ["Mg", 0.5715, 0.5388, 0.4893], ["Mg", 0.9602, 0.9696, 0.3782], ["O", 0.115, 0.3254, 0.2926], ["O", 0.8959, 0.6948, 0.6462], ["O", 0.8684, 0.9996, 0.5966], ["Si", 0.844, 0.822, 0.8196], ["Mg", 0.6481, 0.944, 0.84], ["N", 0.5184, 0.8842, 0.3351], ["O", 0.8735, 0.1306, 0.683], ["O", 0.846, 0.8822, 0.4903], ["O", 0.1189, 0.3115, 0.89], ["Si", 0.6026, 0.5863, 0.2649], ["Mg", 0.1178, 0.6176, 0.4597], ["O", 0.1789, 0.8501, 0.896], ["O", 0.4098, 0.4398, 0.5534], ["N", 0.6386, 0.8811, 0.6594], ["Si", 0.0525, 0.3728, 0.511], ["Mg", 0.1503, 0.5089, 0.8419], ["N", 0.1501, 0.6847, 0.6367], ["N", 0.2223, 0.9415, 0.7746], ["Mg", 0.9669, 0.12, 0.8804], ["Mg", 0.5342, 0.4419, 0.7676], ["Mg", 0.7784, 0.1474, 0.4425], ["Mg", 0.7443, 0.5321, 0.6118], ["O", 0.7578, 0.5193, 0.3598], ["N", 0.3412, 0.6082, 0.8797], ["Mg", 0.0784, 0.8334, 0.312], ["Mg", 0.3188, 0.7919, 0.8727], ["N", 0.1794, 0.4523, 0.4651], ["N", 0.8516, 0.6719, 0.8382], ["N", 0.9589, 0.4585, 0.5266], ["O", 0.506, 0.4514, 0.8416], ["Mg", 0.1448, 0.1643, 0.2696], ["O", 0.4686, 0.6418, 0.4682], ["O", 0.1645, 0.6899, 0.8199], ["Mg", 0.1852, 0.5143, 0.6348], ["O", 0.7678, 0.9311, 0.3824], ["O", 0.7562, 0.7134, 0.2752], ["Mg", 0.7331, 0.9325, 0.5357], ["Mg", 0.4619, 0.7974, 0.264], ["N", 0.6244, 0.9712, 0.4799], ["Mg", 0.3029, 0.1491, 0.7651], ["O", 0.5183, 0.6564, 0.2312], ["Si", 0.8163, 0.4534, 0.4925], ["O", 0.5705, 0.3424, 0.6327], ["Si", 0.8382, 0.6416, 0.404], ["O", 0.7792, 0.0261, 0.2884], ["O", 0.3955, 0.9857, 0.6602], ["Mg", 0.0406, 0.8964, 0.7336], ["O", 0.2056, 0.1936, 0.5231], ["N", 0.7216, 0.5086, 0.5326], ["Mg", 0.0152, 0.0678, 0.491], ["N", 0.2713, 0.8997, 0.3429], ["O", 0.2863, 0.6564, 0.3058], ["Mg", 0.3009, 0.3712, 0.8542], ["Mg", 0.4098, 0.8717, 0.4687], ["O", 0.3426, 0.0128, 0.4578], ["Si", 0.7682, 0.041, 0.6328], ["Mg", 0.8278, 0.5439, 0.2846], ["Mg", 0.5294, 0.1369, 0.619], ["Si", 0.1878, 0.7731, 0.7643], ["O", 0.2144, 0.4172, 0.7949], ["Si", 0.5685, 0.7297, 0.6245], ["O", 0.1721, 0.2022, 0.736], ["Mg", 0.2549, 0.2949, 0.4436], ["Mg", 0.6289, 0.112, 0.9096], ["Mg", 0.444, 0.422, 0.6518], ["Mg", 0.4128, 0.0496, 0.2938], ["Mg", 0.0109, 0.6675, 0.8748], ["O", 0.469, 0.1494, 0.546], ["O", 0.3959, 0.4466, 0.7219], ["O", 0.1338, 0.3972, 0.6969], ["Mg", 0.9075, 0.7461, 0.5069], ["N", 0.2986, 0.7077, 0.4105], ["Mg", 0.7397, 0.9595, 0.7305], ["Mg", 0.0787, 0.5464, 0.2879], ["Mg", 0.662, 0.6095, 0.8693], ["N", 0.7151, 0.2932, 0.462], ["O", 0.7983, 0.1283, 0.8761], ["Mg", 0.7369, 0.3258, 0.3604], ["Mg", 0.4394, 0.0032, 0.7402], ["O", 0.6168, 0.6176, 0.6442], ["O", 0.0389, 0.9913, 0.3098], ["Mg", 0.6688, 0.2043, 0.7932], ["Mg", 0.6693, 0.821, 0.4436], ["O", 0.6548, 0.2661, 0.8676], ["Si", 0.9949, 0.6225, 0.67], ["N", 0.7146, 0.1377, 0.5985], ["Mg", 0.3672, 0.7929, 0.6658], ["Si", 0.2437, 0.316, 0.5673], ["O", 0.7095, 0.5265, 0.7341], ["O", 0.293, 0.1864, 0.8426], ["Si", 0.4957, 0.333, 0.2819], ["O", 0.0177, 0.6744, 0.2697], ["Mg", 0.9346, 0.3333, 0.7153], ["Mg", 0.0827, 0.153, 0.6679], ["Mg", 0.9084, 0.235, 0.302], ["Si", 0.3417, 0.7941, 0.3525], ["O", 0.8627, 0.3626, 0.783], ["Mg", 0.8846, 0.3405, 0.5964], ["Mg", 0.6358, 0.1268, 0.5254], ["O", 0.9491, 0.2087, 0.49], ["O", 0.6961, 0.646, 0.4258], ["Mg", 0.8669, 0.5549, 0.7775], ["O", 0.3447, 0.4767, 0.3902], ["Mg", 0.7604, 0.6983, 0.7009], ["Si", 0.3233, 0.5743, 0.4326], ["N", 0.3502, 0.1961, 0.2554], ["O", 0.5502, 0.2555, 0.3217], ["N", 0.9172, 0.602, 0.4524], ["Mg", 0.2623, 0.0315, 0.5237], ["N", 0.9771, 0.9637, 0.8493], ["Si", 0.6916, 0.9899, 0.3432], ["O", 0.1201, 0.0897, 0.4239], ["O", 0.2585, 0.2699, 0.6252], ["N", 0.1289, 0.3784, 0.5703], ["Mg", 0.1684, 0.986, 0.8459], ["Mg", 0.502, 0.207, 0.4566], ["O", 0.8836, 0.3969, 0.3031], ["O", 0.4612, 0.3571, 0.4467], ["N", 0.5176, 0.2323, 0.7589], ["Mg", 0.4923, 0.2665, 0.8451], ["Mg", 0.2012, 0.9059, 0.6352], ["N", 0.0859, 0.8634, 0.5542], ["N", 0.8785, 0.442, 0.6621], ["Mg", 0.5265, 0.3432, 0.5578], ["Mg", 0.669, 0.3552, 0.6998], ["Mg", 0.1178, 0.6926, 0.5608], ["O", 0.6306, 0.0191, 0.7718], ["O", 0.3929, 0.645, 0.6277], ["N", 0.4802, 0.4724, 0.3069], ["O", 0.0062, 0.4946, 0.8904], ["O", 0.0029, 0.0557, 0.2161], ["Mg", 0.3882, 0.6366, 0.5403], ["Mg", 0.8713, 0.9204, 0.2658], ["Mg", 0.8562, 0.3312, 0.8626], ["O", 0.4997, 0.9409, 0.8807], ["O", 0.2736, 0.723, 0.5176], ["Mg", 0.5389, 0.4838, 0.3842], ["O", 0.9627, 0.7912, 0.3813], ["N", 0.8409, 0.8536, 0.7549], ["O", 0.0838, 0.9762, 0.6645], ["O", 0.3297, 0.7866, 0.7385], ["O", 0.4454, 0.95, 0.2351], ["Mg", 0.9594, 0.8835, 0.6073], ["O", 0.6881, 0.7895, 0.8455], ["H", 0.9769, 0.0991, 0.1898], ["H", 0.4127, 0.9568, 0.2017], ["H", 0.3502, 0.1929, 0.2163], ["H", 0.5224, 0.6575, 0.1938], ["H", 0.1849, 0.8899, 0.9294], ["H", 0.3635, 0.6067, 0.9173], ["H", 0.103, 0.3648, 0.9159], ["H", 0.4366, 0.6538, 0.8618]]}, "definitions": "The barrier for holes is the channel's valence edge less the insulator's, and that for electrons is the insulator's conduction edge less the channel's. By our own rule, the glass's valence edge passes over one filled level for every 20 anions, which in oxides usually puts it 0.2 to 0.7 eV under the highest, and with nitrogen can put it further. Its conduction edge passes over up to as many empty levels that are spread over fewer than ten atoms.", "notes_on_the_results": {"why_null": "Most of this design's stacks have no gap, so charge can cross their interfaces and pin the line-up. The mean barriers are left null, as are those of each stack with no gap."}, "run_times": ["r²SCAN and HSE06 on the channel in our DFT code, 2 runs (3 to 12 atoms): 8 to 30 s each on 16 vCPUs (AMD EPYC, Intel Xeon).", "melt, quench and vibrations of the glass with PET-MAD, 6 runs (133 atoms): 2,337 to 3,149 s each on 4 vCPUs (AMD EPYC).", "r²SCAN relaxation of the glass in our DFT code, 6 runs (133 atoms): 149 to 361 s each on 16 vCPUs (AMD EPYC, Intel Xeon).", "levels of the glass in our DFT code, once with HSE06 and twice with dielectric-dependent PBE0, 6 runs (133 atoms): 225 to 472 s each on 16 vCPUs (AMD EPYC, Intel Xeon).", "melt and quench of the film with PET-MAD, 16 runs (161 atoms): 2,232 to 3,647 s each on 4 vCPUs (AMD EPYC).", "relaxation of the sheet on the film with PET-MAD and D3, 16 runs (197 atoms): 511 to 706 s each on 4 vCPUs (AMD EPYC).", "r²SCAN+rVV10 relaxation of the stack in our DFT code, 16 runs (197 atoms): 86 to 236 s each on 16 vCPUs (AMD EPYC, Intel Xeon)."]}